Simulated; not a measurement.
{"formula": "Na2Sc2PaSe6", "space_group": "C2/m", "property": "orbital make-up of the electronic states", "method": {"name": "r²SCAN+rVV10, with Löwdin's projections of the states", "program": "our DFT code", "known_error": "In our tests on 61 crystals, our DFT code and VASP agreed within 0.05 eV on a centre and 1 point on a share nine times in ten, but another choice of orbitals often changes a share by 10 to 60% of itself, and typically moves a centre by 0.1 eV, or by 0.3 for an early metal's d and 0.7 for a metal's p."}, "notes": ["Our DFT code projects the states on free atoms' orbitals, made orthogonal by Löwdin's method, and our own script averages over energy, so counts and shares are approximate.", "A shell's centre is the mean energy of the middle 80% of its filled states, over all its element's atoms, and its marks are the means around their 10% and 90% points. Its count includes its share of the bonds, so a formally empty shell has one too.", "In reality the 5f states of Pa are much changed by spin–orbit coupling and by correlation, which are left out, so their figures are only a rough guide.", "The shares of the highest filled and the lowest empty state are means over any states that are degenerate with them. Those within 0.3 eV can differ, since a flatter band nearby can outweigh that state.", "The rest of the states lies in shells that aren't named, such as most elements' outer s, or in no orbital, as between the atoms. Most metals' empty p shells aren't projected on, so their neighbours' counts and shares take in part of that weight.", "The d shells of Sc and Pa are wide enough to take in part of the neighbours' states, so their weight in the filled states can be too high.", "These states are calculated without spin–orbit coupling, which would split Se 4p.", "The remaining notes are on the crystal's structure and ground state.", "Few compounds of Pa have been made, so a missing competing phase is likelier than usual.", "A partly filled 5f shell has several states in r²SCAN, and a calculation can end in one that is up to 0.1 eV per atom above the lowest, with another gap and another ranking of the magnetic orders.", "r²SCAN puts the filled 5f levels of protactinium too high and the empty ones too low, so the real gap may be much wider than r²SCAN's.", "The ground state's two gaps alone don't show whether spin–orbit coupling has inverted the bands.", "With spin–orbit coupling a gap in r²SCAN+rVV10 is usually too narrow, unless the bands are inverted, so it needn't be nearer the real one than the gap without.", "r²SCAN+rVV10 can choose the wrong magnetic order, or give one to a crystal that really has none."], "caution": "The crystal's structure or ground state is in some doubt; see the notes after the results.", "structure": {"cell": {"a": 6.873, "b": 11.987, "c": 7.243, "beta": 108.29}, "sites": [["Na", "4g", 0, 0.1639, 0], ["Sc", "4h", 0, 0.3332, 0.5], ["Pa", "2c", 0, 0, 0.5], ["Se", "4i", 0.2734, 0, 0.2752], ["Se", "8j", 0.2457, 0.1733, 0.724]], "relaxed_in": "r²SCAN+rVV10", "starting_structure": "a calculated one from the Alexandria database"}, "values": {"filled_shells": {"Sc 3d": {"electrons_per_atom": 1.6, "centre_eV": null, "lower_mark_eV": null, "upper_mark_eV": -2.5}, "Pa 6d": {"electrons_per_atom": 2.5, "centre_eV": null, "lower_mark_eV": null, "upper_mark_eV": -2.9}, "Pa 5f": {"electrons_per_atom": 1.8, "centre_eV": -1.13, "lower_mark_eV": -3.3, "upper_mark_eV": 0.0}, "Se 4p": {"electrons_per_atom": 4.7, "centre_eV": -3.31, "lower_mark_eV": -4.6, "upper_mark_eV": -2.2}}, "shares_within_0.3_eV_of_the_valence_band_top_percent": {"Pa 5f": 95, "Sc 3d": 3, "Se 4p": 1, "Pa 6d": 1, "the rest": 1}, "shares_within_0.3_eV_of_the_conduction_band_bottom_percent": {"Sc 3d": 56, "Pa 5f": 17, "Pa 6d": 14, "Se 4p": 7, "the rest": 7}, "shares_of_the_highest_filled_state_percent": {"Pa 5f": 99}, "shares_of_the_lowest_empty_state_percent": {"Sc 3d": 58, "Pa 6d": 25, "Se 4p": 9, "the rest": 8}, "other_spins_edge_below_the_valence_band_top_eV": 1.61, "other_spins_edge_above_the_conduction_band_bottom_eV": 0.09, "top_and_bottom_have_opposite_spins": false}, "ground_state": {"method": "r²SCAN+rVV10", "program": "our DFT code", "energy_above_hull_meV_per_atom": 30, "magnetic_order": "ferromagnetic", "kind_of_order_is_decided_in_this_method": false}, "notes_on_the_results": {"notes": ["Part of Sc 3d lies far down, among the s bands, which pull its lower mark down to −8.9 eV, and can pull its centre too, which comes out at −3.50 eV, so neither is given as a value.", "Part of Pa 6d lies far down, among the s bands, which pull its lower mark down to −13.5 eV, and can pull its centre too, which comes out at −5.22 eV, so neither is given as a value.", "Energies are from the valence-band top, and states are counted down to −12 eV, or −17 for Sc 3d, Pa 6d and Se 4p. A shell may have gaps between its marks, so its centre is a mean and needn't be a level. Weight in a distant band can pull a mark far out, and the centre too.", "The remaining notes are on the crystal's structure and ground state.", "The ground state's moments on protactinium are the spins alone, without the orbital moments that spin–orbit coupling brings. The real moments on protactinium, and their order, may be quite different, or they may vanish.", "The magnetic order is undecided, since the lowest states are too close to rank with confidence."]}, "run_times": {"this_property": ["Our DFT code, r²SCAN+rVV10 single point with density of states (11 atoms, 5×5×5 k-mesh, 800-point k-mesh for the density of states, spin-polarised): 4.1 min on 16 vCPUs (Intel Xeon)."]}}